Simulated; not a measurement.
{"material": "amorphous Sr₀.₇Ta₀.₃O₁.₄₅ on GaN", "family": "amorphous insulators on GaN and silicon carbide", "design": {"channel": "GaN", "host": "Sr", "guest": "Ta", "share": 0.3, "nitrogen": 0}, "what": "one cell of amorphous Sr₀.₇Ta₀.₃O₁.₄₅", "formula": "Sr28Ta12O58", "method": "Quenched from the melt with the learned potential PET-MAD, which also gave the vibrations, and relaxed with its cell in r²SCAN (our DFT code). The gap with vibrations is from one snapshot, so its difference from the gap at rest is noisy. A gap is at Γ. It passes over one filled level for every 20 anions, and up to as many empty ones that are spread over fewer than ten atoms. Our DFT code is version 0.2.0, and VASP is version 6.6.1, in our patched build r10. PET-MAD gives forces in two ways, as the gradient of its energy and by a quicker direct prediction, which needn't agree with it. This cell was quenched with the gradient, and the glasses in the method's own check against measurements with the direct forces. The optical permittivity is from r²SCAN in VASP.", "check_against_measurements": {"summary": "Barriers for holes were compared with 18 photoemission values from three groups, mostly of simple oxides on GaN. A change of insulator within one group's values was 0.63 eV off, against 1.03 eV for predicting no change, but among the metal oxides alone it was hardly better than predicting no change. Barriers for electrons failed the same check (1.6 eV off, no better than no change), and oxynitrides, the interface's own dipole and the other properties are unchecked.", "properties": {"barrier for holes": {"bar": "missed, with an error in a change of 0.63 eV, where 0.5 was allowed and predicting no change gives 1.03", "least_change_taken_as_resolved": "0.65 eV"}}, "failed": {"barrier for electrons": "an error in a change of 1.63 eV, against a bar of 0.50 and 1.60 for predicting no change"}}, "known_limit": "Against 12 measured cases on GaN and SiC, ten of this method's conduction edges were within about 0.8 eV, as often high as low. MgO's was about 3 eV too low, and that of an oxide of Al and Ti 1.5 eV too high. So a change in the barrier for electrons between insulators was no better than predicting none.", "caveats": ["By our own rule, a cell is partly crystallised if its cations' strongest Bragg peak is over half a perfect crystal's. Glassy ones have 0.15 to 0.4 of it, and some lie between.", "The hybrid's gaps of these glasses can miss those of real films by about 2 eV either way. Silica's is 9.9 eV against a measured 8.9 (Afanas'ev and Stesmans, 2000), and MgO's barriers on GaN are 2.3 eV for holes and 0.1 for electrons, against a measured 1.2 and 2.8 (Supardan and colleagues, 2019)."], "quench_ps": 13.8, "partly_crystallised": false, "density_g_cm3": 5.575, "optical_permittivity_zz": 3.352, "gap_ev": {"r2scan": 3.483, "hse06": 4.424, "dielectric_dependent_pbe0": 5.568, "dielectric_dependent_pbe0_with_vibrations": 5.355}, "cations": {"Sr": {"anions_around": 6.25, "median_bond_angstrom": 2.545}, "Ta": {"anions_around": 5.333, "median_bond_angstrom": 1.934}}, "largest_force_left_ev_angstrom": 0.017, "structure_from_learned_potential": {"lattice_angstrom": [[11.922, 0.0, 0.0], [0.0, 11.922, 0.0], [0.0, 0.0, 11.922]], "sites_fractional": [["O", 0.5429, 0.5853, 0.1728], ["O", 0.6593, 0.0365, 0.0951], ["O", 0.7932, 0.9772, 0.2878], ["O", 0.7429, 0.8161, 0.0805], ["Sr", 0.0557, 0.5035, 0.4741], ["Ta", 0.5739, 0.4243, 0.1395], ["O", 0.5369, 0.919, 0.2341], ["Sr", 0.0152, 0.0549, 0.2322], ["Sr", 0.3446, 0.6928, 0.7313], ["O", 0.2324, 0.1223, 0.9126], ["O", 0.1804, 0.5151, 0.3285], ["Sr", 0.8645, 0.9693, 0.9815], ["O", 0.9105, 0.4397, 0.046], ["O", 0.8723, 0.4004, 0.4642], ["O", 0.7621, 0.9399, 0.5129], ["Sr", 0.5807, 0.9275, 0.7994], ["Ta", 0.7676, 0.083, 0.4421], ["O", 0.389, 0.9613, 0.465], ["Sr", 0.0568, 0.4671, 0.1835], ["Ta", 0.9403, 0.2604, 0.435], ["O", 0.3434, 0.9363, 0.8018], ["O", 0.8125, 0.1831, 0.5594], ["Sr", 0.1653, 0.9134, 0.9099], ["O", 0.4822, 0.8348, 0.6391], ["Sr", 0.3578, 0.2708, 0.0319], ["Sr", 0.6925, 0.2108, 0.8926], ["Ta", 0.6929, 0.6713, 0.699], ["O", 0.6391, 0.2832, 0.0862], ["Sr", 0.5283, 0.6645, 0.9891], ["O", 0.9727, 0.6683, 0.2437], ["O", 0.2548, 0.756, 0.2318], ["Ta", 0.5104, 0.0128, 0.0523], ["Ta", 0.3666, 0.9417, 0.6197], ["Sr", 0.9804, 0.744, 0.7449], ["Sr", 0.322, 0.9564, 0.274], ["Sr", 0.5103, 0.4343, 0.8113], ["Ta", 0.1694, 0.5895, 0.9261], ["O", 0.9888, 0.8382, 0.5717], ["Sr", 0.889, 0.8104, 0.4119], ["O", 0.3896, 0.4992, 0.6774], ["O", 0.1941, 0.3331, 0.118], ["Ta", 0.3864, 0.4837, 0.521], ["Sr", 0.8312, 0.2853, 0.1572], ["Sr", 0.2208, 0.281, 0.3266], ["Sr", 0.2368, 0.7133, 0.4421], ["O", 0.0802, 0.8516, 0.3303], ["O", 0.3289, 0.3383, 0.5001], ["O", 0.623, 0.2999, 0.7318], ["O", 0.5612, 0.6498, 0.7822], ["O", 0.0674, 0.2956, 0.5231], ["O", 0.3258, 0.6066, 0.9363], ["O", 0.539, 0.4353, 0.514], ["O", 0.2237, 0.5543, 0.5644], ["O", 0.6098, 0.0975, 0.4406], ["O", 0.4859, 0.4401, 0.007], ["Sr", 0.5796, 0.1789, 0.2595], ["Sr", 0.5123, 0.2304, 0.5829], ["O", 0.9892, 0.9224, 0.8332], ["O", 0.4134, 0.0938, 0.1473], ["Sr", 0.3315, 0.5635, 0.2032], ["O", 0.4713, 0.0634, 0.6861], ["O", 0.3706, 0.2649, 0.7863], ["O", 0.4104, 0.6034, 0.4134], ["O", 0.8621, 0.3535, 0.8355], ["Ta", 0.0971, 0.7625, 0.1983], ["Ta", 0.343, 0.1078, 0.7978], ["O", 0.7434, 0.035, 0.8362], ["O", 0.9482, 0.0882, 0.4304], ["O", 0.7546, 0.8043, 0.7428], ["O", 0.467, 0.3579, 0.2329], ["O", 0.0645, 0.8767, 0.0975], ["O", 0.6737, 0.6785, 0.545], ["O", 0.8029, 0.5622, 0.7338], ["O", 0.785, 0.2057, 0.334], ["O", 0.1374, 0.6282, 0.0803], ["O", 0.9825, 0.5947, 0.8926], ["Sr", 0.07, 0.2626, 0.9668], ["Sr", 0.2159, 0.3579, 0.6829], ["O", 0.2475, 0.8396, 0.6042], ["O", 0.7122, 0.4528, 0.2236], ["O", 0.491, 0.8695, 0.9979], ["O", 0.1875, 0.0855, 0.3287], ["Sr", 0.117, 0.9941, 0.5061], ["O", 0.9413, 0.1426, 0.0606], ["Sr", 0.6172, 0.5645, 0.3788], ["Sr", 0.58, 0.8643, 0.4641], ["Ta", 0.8612, 0.4942, 0.906], ["Sr", 0.793, 0.6248, 0.147], ["O", 0.4839, 0.0985, 0.9214], ["O", 0.2565, 0.0851, 0.6622], ["O", 0.0035, 0.2898, 0.2943], ["O", 0.1588, 0.443, 0.8672], ["Sr", 0.8663, 0.9874, 0.6873], ["O", 0.7252, 0.5538, 0.9606], ["O", 0.1632, 0.7119, 0.8276], ["Ta", 0.6899, 0.8855, 0.2092], ["Sr", 0.7789, 0.3707, 0.6445], ["O", 0.7031, 0.7598, 0.3044]]}, "structure_after_r2scan": {"lattice_angstrom": [[11.548, -0.128, 0.31], [-0.128, 11.545, -0.419], [0.31, -0.419, 12.431]], "sites_fractional": [["O", 0.5445, 0.5768, 0.1409], ["O", 0.6811, 0.0212, 0.1413], ["O", 0.7995, 0.9598, 0.3071], ["O", 0.7326, 0.7925, 0.0905], ["Sr", 0.0826, 0.48, 0.4834], ["Ta", 0.5681, 0.4156, 0.1225], ["O", 0.5344, 0.8718, 0.2671], ["Sr", 0.017, 0.052, 0.2369], ["Sr", 0.3495, 0.687, 0.7129], ["O", 0.2276, 0.1483, 0.8969], ["O", 0.1916, 0.5289, 0.3289], ["Sr", 0.8596, 0.955, 0.9856], ["O", 0.9152, 0.4348, 0.0479], ["O", 0.84, 0.4155, 0.4645], ["O", 0.7407, 0.9329, 0.5217], ["Sr", 0.5625, 0.9287, 0.7916], ["Ta", 0.7462, 0.066, 0.4434], ["O", 0.3453, 0.9275, 0.4647], ["Sr", 0.0466, 0.4705, 0.2003], ["Ta", 0.9097, 0.2649, 0.4352], ["O", 0.3373, 0.9502, 0.7973], ["O", 0.7669, 0.1878, 0.5556], ["Sr", 0.162, 0.9372, 0.9166], ["O", 0.468, 0.8342, 0.6326], ["Sr", 0.3538, 0.2505, 0.0413], ["Sr", 0.6698, 0.2634, 0.8858], ["Ta", 0.7086, 0.672, 0.7113], ["O", 0.6291, 0.2441, 0.0849], ["Sr", 0.558, 0.6962, 0.992], ["O", 0.9699, 0.6701, 0.2423], ["O", 0.2598, 0.7627, 0.2259], ["Ta", 0.5726, 0.0544, 0.0374], ["Ta", 0.3442, 0.9419, 0.6187], ["Sr", 0.0324, 0.7529, 0.7252], ["Sr", 0.3472, 0.9599, 0.2611], ["Sr", 0.4658, 0.4544, 0.8138], ["Ta", 0.1818, 0.5925, 0.9322], ["O", 0.9897, 0.8529, 0.5691], ["Sr", 0.8873, 0.8008, 0.4142], ["O", 0.4324, 0.4971, 0.6344], ["O", 0.1873, 0.3483, 0.1125], ["Ta", 0.3738, 0.4843, 0.5009], ["Sr", 0.8203, 0.2526, 0.1535], ["Sr", 0.2373, 0.2939, 0.3011], ["Sr", 0.2444, 0.7278, 0.4324], ["O", 0.0759, 0.8634, 0.3267], ["O", 0.2565, 0.3593, 0.4935], ["O", 0.6292, 0.352, 0.7298], ["O", 0.5669, 0.662, 0.7911], ["O", 0.0047, 0.2957, 0.5595], ["O", 0.3441, 0.596, 0.9523], ["O", 0.4954, 0.3747, 0.4388], ["O", 0.2376, 0.583, 0.5647], ["O", 0.5889, 0.0833, 0.4262], ["O", 0.5142, 0.3902, 0.9816], ["Sr", 0.5628, 0.2139, 0.2894], ["Sr", 0.5336, 0.2423, 0.5913], ["O", 0.9863, 0.9289, 0.8274], ["O", 0.4459, 0.1003, 0.14], ["Sr", 0.327, 0.5649, 0.175], ["O", 0.4736, 0.0653, 0.6753], ["O", 0.3733, 0.2737, 0.7479], ["O", 0.4366, 0.6147, 0.4266], ["O", 0.885, 0.3507, 0.8388], ["Ta", 0.0991, 0.7662, 0.1966], ["Ta", 0.3601, 0.122, 0.7979], ["O", 0.6936, 0.0596, 0.918], ["O", 0.9351, 0.0927, 0.4362], ["O", 0.7521, 0.8228, 0.7478], ["O", 0.4383, 0.3664, 0.2021], ["O", 0.0675, 0.8758, 0.1], ["O", 0.6948, 0.6545, 0.5635], ["O", 0.8285, 0.5776, 0.7531], ["O", 0.7793, 0.205, 0.3394], ["O", 0.141, 0.6223, 0.0852], ["O", 0.9966, 0.6092, 0.9099], ["Sr", 0.0654, 0.2718, 0.9666], ["Sr", 0.1894, 0.301, 0.6721], ["O", 0.2274, 0.829, 0.6313], ["O", 0.698, 0.4256, 0.2188], ["O", 0.5221, 0.9064, 0.9919], ["O", 0.2, 0.096, 0.3137], ["Sr", 0.1229, 0.0137, 0.4831], ["O", 0.9591, 0.1266, 0.0654], ["Sr", 0.6575, 0.5116, 0.408], ["Sr", 0.5598, 0.8064, 0.4583], ["Ta", 0.8778, 0.4972, 0.9158], ["Sr", 0.788, 0.6093, 0.1558], ["O", 0.4751, 0.129, 0.9064], ["O", 0.2491, 0.0865, 0.6525], ["O", 0.0131, 0.3037, 0.3217], ["O", 0.1714, 0.4483, 0.8531], ["Sr", 0.8739, 0.9815, 0.6758], ["O", 0.731, 0.5434, 0.9681], ["O", 0.1898, 0.721, 0.8485], ["Ta", 0.6878, 0.8698, 0.2239], ["Sr", 0.8161, 0.3784, 0.66], ["O", 0.7139, 0.7371, 0.3087]]}, "run_times": ["r²SCAN and HSE06 on the channel's crystal in our DFT code (4 atoms): 11 s on 16 vCPUs (Intel Xeon).", "melt and quench of the insulator on the channel with PET-MAD, 10 runs (275 atoms): 789 to 1,311 s each on 16 vCPUs (AMD EPYC, Intel Xeon).", "r²SCAN relaxation of the stack in our DFT code, 10 runs (365 atoms): 543 to 1,042 s each on 16 vCPUs (AMD EPYC, Intel Xeon).", "melt, quench and vibrations of the glass with PET-MAD, on its energy's gradient, 6 runs (98 atoms): 3,534 to 4,335 s each on 4 vCPUs (AMD EPYC).", "r²SCAN relaxation of the glass in our DFT code, 6 runs (98 atoms): 167 to 680 s each on 16 vCPUs (AMD EPYC, Intel Xeon).", "levels of the glass in our DFT code, once with HSE06 and twice with dielectric-dependent PBE0, 6 runs (98 atoms): 244 to 794 s each on 16 vCPUs (AMD EPYC, Intel Xeon)."]}